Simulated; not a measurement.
{"formula": "Y3TaO7", "space_group": "C222_1", "property": "point defect", "of": {"defect": "Cl on O's site", "site": ["O", "8c", 0.1804, 0.3717, 0.5425]}, "method": {"name": "HSE06 supercell at one k-point, with the atoms held where r²SCAN left them after a search in PBEsol, and corrected for its size", "program": "VASP 6.6.1, with our DFT code for the band gap and the permittivities, and pydefect 0.10.1 for the correction", "known_error": "Twenty donors' levels were 0.13 eV from measured ones on average, but the eight deeper than 0.1 eV were 0.3 off and the worst 1.2."}, "notes": ["Charges from +1 to −1 were calculated, in a supercell of 66 atoms whose images lie 9.8 Å apart. There, at one mean-value k-point, away from Γ, VASP relaxed eleven defect structures with PBEsol, and then, with r²SCAN, the best at each charge that the defect held. A relaxation stops, often at its first step in the second functional, once it is predicted to gain under 4 meV more in the first or 8 meV in the second, and that gain is counted. One that runs out of steps may have up to 50 meV left. The size correction (after Kumagai and Oba) uses a static permittivity of 22 to 24 by axis. Of three sites it is on the one that is lowest at a charge of +1, by 0.22 and 2.34 eV in PBEsol. Its other charges were started only there, and on another site its levels may differ. Of the five sites that O has, only three were calculated.", "Only the nearest neighbours are listed, so longer bonds may be left out.", "In such a compound of Ta, HSE06's gap may be too wide as well as too narrow, and the levels' depths err with it.", "The remaining notes are on the crystal's structure and ground state.", "In a wide-gap oxide of Ti, V, Nb, Ta, Mo or W, the gap in r²SCAN is typically 0 to 15% below the measured edge of absorption, by our tests."], "caution": "Some of these results are doubtful; see the notes after them.", "structure": {"cell": {"a": 7.505, "b": 10.491, "c": 7.432}, "sites": [["Y", "4a", -0.0324, 0, 0], ["Y", "8c", 0.2328, 0.2675, 0.2579], ["Ta", "4a", 0.4982, 0, 0], ["O", "4b", 0, 0.1396, 0.25], ["O", "4b", 0, 0.433, 0.25], ["O", "4b", 0, 0.8712, 0.25], ["O", "8c", 0.1804, 0.3717, 0.5425], ["O", "8c", 0.2046, 0.3772, 0.9755]], "relaxed_in": "r²SCAN", "starting_structure": "a measured one from the Crystallography Open Database"}, "values": {"host_band_gap_eV": 5.15, "stable_charges": null, "transition_levels": [{"charges": "+1/-1", "above_valence_band_eV": null, "below_conduction_band_eV": null}]}, "ground_state": {"method": "r²SCAN", "program": "our DFT code", "energy_above_hull_meV_per_atom": 0, "magnetic_order": "none"}, "notes_on_the_results": {"notes": ["VASP then ran HSE06 on four of the defect's structures and on the perfect cell, with the atoms held. Those are the states that were stable in r²SCAN or might become so, and the hybrid hasn't tested any other charge. The valence-band top is the perfect cell's highest level, moved by r²SCAN's step from its k-point to the true top, and the gap of 5.1 eV is HSE06's by our DFT code. These values leave out spin–orbit coupling, which narrows the ground state's gap by 0.07 eV.", "The study in r²SCAN has these doubts. At a charge of −1, but for the move of the conduction-band bottom to HSE06's, electrons are bound hardly more deeply than in the perfect crystal, if at all, and may lie on the host. So that charge isn't counted. Whether a charge more negative than +1 is stable isn't known, since that turns on an energy that this method can't give. The hybrid ran only on its structures, so a level beside a charge of −1 isn't settled here either.", "As the Fermi level rises through the gap, the defect's charge seems to go from +1 to −1. (+1/−1) isn't settled, and came out 3.92 eV above the valence-band top and 1.23 eV below the conduction-band bottom. It takes more than one electron at once (negative U), and there the charge 0 lies 0.26 eV higher.", "Counting from the valence-band top, the study from r²SCAN's energies, in the same gap, has (+1/−1) at 3.89 eV. Not all of that study's levels are settled.", "At a charge of +1, it has 1 Ta at 2.48 Å, 3 Y at 2.60 to 2.79 Å and 5 O at 2.72 to 2.98 Å, where O had 1 Ta at 1.93 Å, 3 Y at 2.26 to 2.98 Å and 5 O at 2.64 to 2.90 Å, and lies 0.4 Å off the site. At a charge of −1, it has 1 Ta at 2.52 Å, 3 Y at 2.60 to 2.82 Å and 5 O at 2.70 to 2.94 Å, where O had 1 Ta at 1.93 Å, 3 Y at 2.26 to 2.98 Å and 5 O at 2.64 to 2.90 Å, and lies 0.4 Å off the site.", "Another form of this crystal is 1 meV per atom lower, so this one may be unstable to a distortion that this supercell can't hold."]}, "run_times": {"this_property": ["Our DFT code, r²SCAN single point (22 atoms, 36 k-points): 15 s on 4 vCPUs (AMD EPYC).", "Our DFT code, HSE06 single point with band energies (22 atoms, 3×3×3 k-mesh, bands at 4 k-points): 82 s on 16 vCPUs (AMD EPYC).", "Our DFT code, r²SCAN single point with band energies (22 atoms, 64 k-points, bands at 4 k-points): 20 s on 4 vCPUs (AMD EPYC).", "Our DFT code, r²SCAN DFPT Γ-point phonons, permittivity and Born charges with their ground state (22 atoms, 36 k-points, further k-points of its own for the field's response): 81 s on 16 vCPUs (AMD EPYC).", "pydefect, finite-size charge corrections, 16 runs: 2 to 4 s each on 4 vCPUs, summing to 42 s.", "Its runs, timed or not, include those on the perfect crystal, and the semilocal search for the defect's structures."]}}